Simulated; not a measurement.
{"formula": "Ba2Sr3Zn2", "space_group": "Cmmm", "property": "electron–phonon coupling and superconductivity", "method": {"name": "An attempt at harmonic phonons and their coupling to the electrons by linear response in r²SCAN, without spin–orbit coupling", "program": "dft", "known_error": "In our tests, several metals that have been made had an imaginary phonon in PBEsol, and of the 48 that didn't, three had one in r²SCAN."}, "structure": {"cell": {"a": 4.064, "b": 36.649, "c": 4.025}, "sites": [["Ba", "4i", 0, 0.1942, 0], ["Sr", "2c", 0.5, 0, 0.5], ["Sr", "4i", 0, 0.0908, 0], ["Zn", "4j", 0, 0.3606, 0.5]], "relaxed_in": "r²SCAN", "starting_structure": "a calculated one from the Alexandria database"}, "values": {"electron_phonon_coupling_lambda": null, "superconducting_temperature_K": null}, "ground_state": {"method": "r²SCAN", "program": "dft", "energy_above_hull_meV_per_atom": 25, "magnetic_order": "none"}, "notes_on_the_results": {"notes": ["No value is given. In r²SCAN it has an imaginary harmonic phonon, of 0.4i meV at Γ, which is small enough to be an error of the meshes or the functional. In that phonon, Ba has 51% of the atoms' mean square displacement, Zn 31% and Sr 18%. That displacement is 100% along c. Ba moves almost rigidly with its nearest neighbours (Zn and Sr). The interpolated phonons have a larger imaginary one, of 1.6i meV, which may be a real instability or the interpolation's fault. There were 3 runs, in which the phonons' mesh, the k-points and the Fermi surface's mesh stood for supercells of the following widths. At 12, 36 and 97 Å, some phonons came out imaginary between the calculated wavevectors. At 16, 32 and 97 Å, the same happened. At 20, 40 and 121 Å, a calculated phonon was imaginary, at 0.4i meV. No larger mesh was tried, by our limits on a calculation's memory and time."]}, "run_times": {"this_property": ["r²SCAN single point (7 atoms, 42 k-points): 10 s on 4 vCPUs (Intel Xeon).", "r²SCAN relaxation, 2 runs (7 atoms, 3 steps): 9 s (160 k-points) and 15 s (288 k-points) on 16 vCPUs (Intel Xeon).", "r²SCAN DFPT electron–phonon coupling with its ground state, Boltzmann resistivity and Eliashberg equations, completed despite an imaginary phonon, 3 runs (7 atoms): from 31 min (160 k-points, 20-point q-mesh, 4,320-point fine k- and q-mesh) to 39 min (200 k-points, 25-point q-mesh, 5,400-point fine k- and q-mesh) on 60 vCPUs (Intel Xeon), summing to 1.8 h.", "Together these used 107 vCPU-hours."]}}